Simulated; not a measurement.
{"formula": "Mg2CoNb2O8", "space_group": "C2/c", "property": "band gap", "method": {"name": "HSE06, without phonons or spin–orbit coupling", "program": "dft", "known_error": "In our tests on 44 magnetic insulators of 3d metals, HSE06 missed the measured gap, mostly an edge of absorption, by 0.7 eV on average, and was usually too wide."}, "notes": ["The least direct gap is taken within one spin.", "HSE06's band edges were sought on its k-mesh, at points where the ground state's bands lie at or near their edges, and where its own levels pointed to a narrower gap. So a place that symmetry doesn't fix is usually taken from those bands, and is only rough.", "Excitations within a partly filled d shell can absorb light far below this gap.", "Coordinates of k are in the reciprocal axes of the conventional cell.", "The remaining notes are on the crystal's structure and ground state.", "r²SCAN+U can choose the wrong magnetic order, or give one to a crystal that really has none."], "caution": "The crystal's structure or ground state is in some doubt; see the notes after the results.", "structure": {"cell": {"a": 18.871, "b": 5.949, "c": 5.132, "beta": 90.56}, "sites": [["Mg", "8f", 0.2292, 0.1405, 0.253], ["Co", "4e", 0, 0.1486, 0.25], ["Nb", "8f", 0.1151, 0.3306, 0.7557], ["O", "8f", 0.0584, 0.1243, 0.9127], ["O", "8f", 0.0703, 0.3898, 0.4186], ["O", "8f", 0.1873, 0.3959, 0.042], ["O", "8f", 0.1904, 0.1453, 0.6146]], "relaxed_in": "r²SCAN+U (U = 2.3 eV on Co)", "starting_structure": "a calculated one from the Materials Project"}, "values": {"band_gap_eV": 3.94, "gap_type": "indirect", "valence_top_at": "Γ", "conduction_bottom_at": "near k = (0.03, 0.3, 0.4)", "least_direct_gap_eV": 4.07, "least_direct_gap_at": "near k = (0.42, 0.03, 0.29)", "sizes_of_the_largest_moments_within_atomic_spheres_μB": {"Co": 2.63}}, "ground_state": {"method": "r²SCAN+U", "program": "dft", "energy_above_hull_meV_per_atom": 15, "band_gap_eV": 3.14, "magnetic_order": "ferromagnetic", "kind_of_order_is_decided_in_this_method": false}, "notes_on_the_results": {"notes": ["Both edges belong to the minority spin.", "The remaining notes are on the crystal's structure and ground state.", "The magnetic order is undecided, since the lowest states are too close to rank with confidence.", "The gap depends on the order: in r²SCAN+U and on the same k-points, another state, with opposed spins and no net moment, has a gap that is 0.09 eV wider."]}, "run_times": {"this_property": ["HSE06 single point with band energies (26 atoms, 25 k-points, bands at 7 k-points, spin-polarised): 2.2 min on 16 vCPUs (Intel Xeon)."]}}